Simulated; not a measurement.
{"material": "amorphous Zr₉₅Sr₅ oxide", "nominal_atomic_percent": {"O": 66.1, "Sr": 1.69, "Zr": 32.2}, "how_its_cells_were_made": "The learned potential PET-MAD-S 1.6 cooled 6 melts of about 100 atoms (starting temperature 3700 to 4000 K) at 81 to 260 K/ps, with its pressure corrected to DFT's, to 45% of their starting temperature, and then to 300 K in a few ps. VASP, in r²SCAN+rVV10 without spin, then relaxed each glass's atoms and volume at 0 K. Springs kept the hot anions from pairing. So fast a quench leaves more disorder than a real glass has, and the composition may really crystallise or unmix.", "cells": 6, "density": {"method": "The volume that VASP's r²SCAN+rVV10 gave after the learned potential's quench.", "known_error": "It was 4% from the measured density (root mean square) in 45 oxide glasses and dense films.", "g_per_cm3": 5.5}, "thermal_conductivity": {"method": "Calculated by the harmonic theory of Allen and Feldman, in r²SCAN+rVV10 without spin, by our plane-wave PAW DFT code. That relaxed each cell's atoms again at its volume, to 0.003 eV/Å, and found its force constants by perturbation theory, at 500 eV and Γ. They were interpolated to 4×4×4 wavevectors, with the long-ranged forces of the Born charges. A mode's diffusivity sums its couplings to the others by the heat flux, and we gave that sum's delta function a Gaussian's standard deviation of 1.1 to 1.2 meV, which is four spacings of the lower half of the modes. The modes have Bose–Einstein statistics, and the structure is frozen at every temperature. Anharmonicity, the long free paths of sound waves, any electrons' heat and a film's interfaces are left out.", "known_error": "It usually reads low, and it failed its check on films. For about 55 bulk oxide glasses at room temperature, it gave a median 0.8 of the measured value, and 0.65 to 1.1 for eight in ten. About a quarter of those were measured as diffusivities, which we multiplied by our own heat capacities. For 19 oxide and nitride films the median was 0.8 too, but that range was 0.5 to 1.6, and it predicted the changes between one laboratory's films no better than assuming none. In–Zn and In–Ga–Zn oxides read 0.45 to 0.75, and no oxide of Hf or Zr could be checked. Other temperatures are nearly unchecked, and the cold values can be much lower still, as Si₃N₄'s was at 100 K.", "numerical_tests": "In tests on three to fourteen oxide cells each, other k-points, a higher cutoff or HSE06 moved the value at 300 K by under 2%. Twice the atoms moved Al₂O₃'s by 2%, and SiO₂'s by −1 ± 8%. VASP's force constants, with our own sum, agreed within 3% in two cells.", "cautions": ["Some of these results are doubtful; see the notes after them."], "at_300_k_w_per_m_k": 1.03, "its_standard_error_over_the_cells": 0.03, "by_cell_at_300_k_w_per_m_k": {"1": 1.08, "2": 1.1, "3": 0.965, "4": 0.941, "5": 1.07, "6": 1.05}, "thermal_diffusivity_at_300_k_mm2_per_s": 0.409, "by_temperature_w_per_m_k": {"100 K": 0.492, "150 K": 0.706, "200 K": 0.857, "250 K": 0.961, "300 K": 1.03, "400 K": 1.12, "500 K": 1.17, "600 K": 1.2}, "notes_on_the_results": {"cautions": ["In cell 1, the Bragg reflections are near or over our limit for a glass, so there may be some crystalline order."]}}, "minimum_thermal_conductivity": {"method": "Cahill and Pohl's formula, for comparison, with the speeds of sound from Voigt's averages of VASP's r²SCAN+rVV10 elastic constants. For those a learned potential proposed how the ions follow a strain.", "known_error": "For about 75 oxides and nitrides, the value at 300 K was a median 1.0 times the measured one, and 0.7 to 1.6 for eight in ten. Such cells' Young's moduli average about a fifth under the measured ones, so the speeds are probably a tenth low.", "longitudinal_and_transverse_speeds_km_per_s": [6.01, 3.13], "at_300_k_w_per_m_k": 1.1, "at_high_temperature_w_per_m_k": 1.3}, "thermodynamics": {"method": "Our harmonic sums over the same r²SCAN+rVV10 modes of our DFT code, at constant volume.", "known_error": "They weren't checked against measurements. They leave out anharmonicity, expansion, the glass transition and the configurational entropy.", "heat_capacity_j_per_g_k": {"100 K": 0.176, "150 K": 0.279, "200 K": 0.359, "250 K": 0.417, "300 K": 0.459, "400 K": 0.511, "500 K": 0.54, "600 K": 0.557}, "vibrational_entropy_at_300_k_j_per_k_and_mole_of_atoms": 18.9, "zero_point_energy_mev_per_atom": 67.6}, "vibrations": {"method": "Our sums over the same harmonic r²SCAN+rVV10 modes and Allen–Feldman diffusivities of our DFT code, with the cells pooled. A participation ratio is 1 where all atoms share a mode's energy equally.", "known_error": "They weren't checked against measurements. In four cells of various glasses, VASP's wavenumbers agreed within about 5 cm⁻¹ (root mean square). So small a cell describes the lowest band poorly, and overstates a localised mode's participation ratio.", "columns": ["per cent of the modes", "their mean diffusivity in mm²/s", "per cent of the conductivity at 300 K", "their mean participation ratio at Γ", "per cent of the infrared intensity at Γ, by the Born charges of every cell"], "by_wavenumber_per_cm": {"0 to 50": [0.9, 1.346, 4.0, 0.18, 0.0], "50 to 100": [5.3, 0.639, 10.8, 0.25, 0.8], "100 to 150": [8.9, 0.522, 14.5, 0.31, 1.7], "150 to 200": [9.2, 0.491, 13.7, 0.37, 3.8], "200 to 250": [9.1, 0.437, 11.6, 0.42, 7.7], "250 to 300": [9.0, 0.379, 9.5, 0.44, 11.4], "300 to 350": [8.5, 0.338, 7.5, 0.45, 14.7], "350 to 400": [8.4, 0.337, 7.0, 0.43, 18.1], "400 to 450": [7.7, 0.333, 5.9, 0.4, 14.3], "450 to 500": [7.4, 0.316, 5.0, 0.38, 9.3], "500 to 550": [6.9, 0.285, 3.8, 0.35, 7.6], "550 to 600": [5.6, 0.263, 2.6, 0.3, 4.1], "600 to 650": [3.1, 0.223, 1.1, 0.29, 1.7], "650 to 700": [3.6, 0.274, 1.4, 0.29, 1.4], "700 to 750": [3.4, 0.252, 1.1, 0.23, 1.7], "750 to 800": [2.2, 0.195, 0.5, 0.14, 1.2], "800 to 850": [0.7, 0.058, 0.0, 0.04, 0.5], "850 to 900": [0.1, 0.028, 0.0, 0.02, 0.1]}}, "dielectric_response": {"method": "Perturbation theory in r²SCAN+rVV10 by our DFT code, on a shifted 2×2×2 mesh, with the ions' part from the harmonic modes at Γ. One soft mode can dominate that part in a cell, so these are medians over every cell.", "known_error": "These weren't themselves checked against measurements. In 356 oxide cells both constants were a median 2% above those of a method in VASP, whose static constant erred by about 25% against measured oxides. That one was 1.6 to 1.8 times too high for five of nine films with much La or Zr, and only 0.4 to 0.6 of the four highest measured constants, those of Nb₂O₅, SrTa₂O₆, LaLuO₃ and a bismuth borate.", "electronic_dielectric_constant": 4.76, "static_dielectric_constant": 24.1, "mean_born_charges_e": {"O": -2.58, "Sr": 2.7, "Zr": 5.14}}, "notes_on_the_results": {"remarks": ["2 of the 6 melts showed Bragg peaks at first, and ended amorphous only when cooled again, faster."]}, "run_times": ["r²SCAN+rVV10 relaxation, perturbation theory with a field and Allen–Feldman sums in our DFT code, 6 runs (100 to 101 atoms): 491 to 633 s each on 16 vCPUs (AMD EPYC)."]}